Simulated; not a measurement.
{"formula": "NbW4Mo5", "space_group": "P4/mmm", "property": "plasma frequency and Fermi velocity", "method": {"name": "r²SCAN", "program": "The DFT code and BoltzTraP2 26.3.1", "known_error": "In our tests on 28 metals, its plasma frequencies missed the measured ones by 13% in the median and were mostly too high, most of all in the magnets Fe and FeSn, at 1.7 and 2.6 times the measured."}, "notes": ["BoltzTraP2 interpolated the bands from 5766 irreducible k-points. The sums over the Fermi surface are at 300 K, without spin–orbit coupling. The plasma frequency is Drude's, unscreened. All electrons are taken to have one mean free path λ, which isn't calculated. Correlations that make electrons heavier are left out."], "structure": {"cell": {"a": 3.169, "c": 15.88}, "sites": [["Nb", "1a", 0, 0, 0], ["W", "2g", 0, 0, 0.2015], ["W", "2g", 0, 0, 0.4006], ["Mo", "1d", 0.5, 0.5, 0.5], ["Mo", "2h", 0.5, 0.5, 0.1037], ["Mo", "2h", 0.5, 0.5, 0.3018]], "relaxed_in": "r²SCAN", "starting_structure": "a calculated one from the Alexandria database"}, "values": {"plasma_frequency_eV": 6.69, "rms_fermi_velocity_1e5_m_per_s": 7.67, "resistivity_times_mean_free_path_1e-16_ohm_m2": 8.84, "lowest_plasma_frequency_eV": 6.13, "highest_plasma_frequency_eV": 6.95, "resistivity_times_mean_free_path_along_best_axis_1e-16_ohm_m2": 8.33, "resistivity_times_mean_free_path_along_worst_axis_1e-16_ohm_m2": 10.1}, "ground_state": {"method": "r²SCAN", "program": "dft", "energy_above_hull_meV_per_atom": 8, "magnetic_order": "none"}, "notes_on_the_results": {"notes": ["The plasma frequency is 6.95 eV in the ab plane and 6.13 along c, with a root mean square of 6.69. On their own k-mesh, these sums have 0.46 states per eV and atom at the Fermi level.", "The resistivity times λ is 8.33 × 10⁻¹⁶ Ω m² in the ab plane and 10.1 along c, with a harmonic mean of 8.84."]}, "run_times": {"this_property": ["r²SCAN single point with band energies (10 atoms, 288 k-points, bands at 63 k-points): 19 s on 4 vCPUs (AMD EPYC).", "r²SCAN single point with band energies, 15 runs (10 atoms, 288 k-points): from 9 s (bands at 144 k-points) to 25 s (bands at 1,153 k-points) on 16 vCPUs, summing to 4.6 min.", "BoltzTraP2, band interpolation and Boltzmann transport, 5 runs (10 atoms, 10 bands): from 9 s (144 irreducible k-points) to 37 s (2,079 irreducible k-points) on 4 vCPUs (AMD EPYC), summing to 84 s.", "BoltzTraP2, band interpolation and Boltzmann transport (10 atoms, 10 bands, 5,766 irreducible k-points): 3.1 min on 32 vCPUs (AMD EPYC).", "Together these used 3.0 vCPU-hours."]}}